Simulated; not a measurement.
{"formula": "TlS", "space_group": "I4/mcm", "property": "spin–orbit splittings at the band edges", "method": {"name": "r²SCAN with spin–orbit coupling", "program": "dft", "known_error": "In our tests on 11 semiconductors with no atom heavier than tellurium, r²SCAN's split-off energies were typically 5% under the measured ones (in Carrier and Wei, arXiv:cond-mat/0403409), while its gaps are usually too narrow, and its spin splittings have had only one test against measurement (Sakano et al., arXiv:1205.3005)."}, "notes": ["The bands, and so the gap, were made self-consistent with spin–orbit coupling, with no atom moved.", "The crystal has an inversion, which with time reversal keeps every level twofold, so no band's spins are split.", "Coordinates of k are in the reciprocal axes of the conventional cell.", "The remaining notes are on the crystal's structure and ground state.", "Without spin–orbit coupling, a narrow gap in r²SCAN+rVV10 of a compound of Sb, Te, Hg or Tl can be too wide as well as too narrow."], "structure": {"cell": {"a": 7.761, "c": 6.855}, "sites": [["Tl", "4a", 0, 0, 0.25], ["Tl", "4b", 0, 0.5, 0.25], ["S", "8h", 0.1745, 0.6745, 0]], "relaxed_in": "r²SCAN+rVV10", "starting_structure": "a measured one from the Crystallography Open Database"}, "values": {"r²SCAN_gap_without_the_coupling_eV": 0.62, "r²SCAN_gap_with_the_coupling_eV": 0.6, "valence_top_at": "zone-boundary point k = (1, 0, 0)", "conduction_bottom_at": "near k = (0.5, 0.5, 0.25)", "valence_spin_splitting_meV": 0, "valence_spin_splitting_coefficient_α_eV_Å": 0, "conduction_spin_splitting_meV": 0, "conduction_spin_splitting_coefficient_α_eV_Å": 0}, "measured": ["Measured: band gap 0.94 eV (thermal gap from electrical transport).", "Measured: band gap 0.9 eV."], "ground_state": {"method": "r²SCAN+rVV10", "program": "dft", "energy_above_hull_meV_per_atom": 0, "magnetic_order": "none"}, "notes_on_the_results": {"notes": ["Without the coupling, neither edge is a threefold level that lies clear of the other bands, so no split-off energy is given."]}, "run_times": {"this_property": ["r²SCAN single point, 2 runs (8 atoms): 4 s (45 k-points) and 7 s (192 k-points) on 4 vCPUs (AMD EPYC).", "r²SCAN single point with band energies, 4 runs (8 atoms, 5×5×5 k-mesh): from 4 s (bands at 12 k-points) to 8 s (bands at 67 k-points) on 4 vCPUs (AMD EPYC), summing to 24 s.", "r²SCAN+SOC single point with band energies (8 atoms, 72 k-points, with a search for the band edges over many further k-points): 8 s on 16 vCPUs (AMD EPYC).", "Together these used 4.5 vCPU-minutes."]}}